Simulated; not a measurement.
{"series": "Core levels of the products of the adsorption of the compounds MMe3 on hydroxylated wurtzite ZnO(0001), with 5.6 bridging OH per nm²", "what_changes": "the central atom M", "about": "These values are gathered from the members' own records, and the series may have further members that aren't given here. A pair of members is compared in the methods that have both. The methods disagree on it if two put it in opposite orders, each by more than any stated margin, and it's otherwise too close to tell if one is within that margin. Signs are counted likewise. A percentage is null where the mean size is within the margin. Agreement between methods doesn't show that they're right.", "quantities": [{"quantity": "shift of the named atom's line from the free molecule's, in eV", "methods_and_checks": ["Plane-wave PAW DFT in VASP 6.6.1, as the difference of total energies with and without a core hole, corrected on a surface for the hole's periodic images. Each functional takes the same structure, which r²SCAN+rVV10 in our DFT code relaxed, mostly from a learned potential's proposal. Each element's binding energies are tied to one measured line, so the functionals' agreement on their size shows little, and it's their changes between members that test them. The runs have a frozen core, and on our test molecules r²SCAN's 2p shifts of Al, Si, P and S were on average 6 to 7% larger than all-electron PySCF's, by up to 0.6 eV, and some metals' were off by as large a share or more. A small shift whose initial- and final-state parts nearly cancel can be off by a larger one. A member with unlike atoms of an element gives the sort that its note names. Unless the quantity names an element, that atom can be of another element from one member to the next, as the one that binds comes first. Outside metals each face has its own zero, its vacuum level, so a change of binding energy between faces includes that of their potentials, and spectra wouldn't show it as it stands. Members can differ in their site and coverage, and their own records have the known errors."], "members": [{"member": "AlMe3", "note": "2p3/2 of Al in C2H6Al, bonded to 2 C, and to 2 O of the surface; counted from free AlMe3's Al bonded to 3 C; its own record has a doubt; its sort is unchecked against measurements", "r²SCAN": -3.23, "HSE06": -3.3, "PBEsol": -3.27}, {"member": "GaMe3", "note": "2p3/2 of Ga in C2H6Ga, bonded to 2 C, and to 2 O of the surface; counted from free GaMe3's Ga bonded to 3 C; its own record has a doubt; its sort is unchecked against measurements", "r²SCAN": -2.78, "HSE06": -2.76, "PBEsol": -2.81}, {"member": "InMe3", "note": "3d5/2 of In in C2H6In, bonded to 2 C, and to 2 O of the surface; counted from free InMe3's In bonded to 3 C; its own record has a doubt; its sort is unchecked against measurements", "r²SCAN": -3.0, "HSE06": -3.04, "PBEsol": -2.98}], "agreement": {"margin": 0.1, "all methods": {"on_each_member's_sign": {"agree": 3, "disagree": 0}, "on_each_pair's_order": {"agree": 3, "disagree": 0}}, "HSE06 against r²SCAN": {"on_each_member's_sign": {"agree": 3, "disagree": 0}, "on_each_pair's_order": {"agree": 3, "disagree": 0}, "mean_difference": -0.03, "mean_absolute_difference_as_percent_of_the_mean_size": 1.4, "mean_absolute_difference_in_changes_between_members_as_percent_of_their_mean_size": 20.0}, "PBEsol against r²SCAN": {"on_each_member's_sign": {"agree": 3, "disagree": 0}, "on_each_pair's_order": {"agree": 3, "disagree": 0}, "mean_difference": -0.0167, "mean_absolute_difference_as_percent_of_the_mean_size": 1.0, "mean_absolute_difference_in_changes_between_members_as_percent_of_their_mean_size": 13.3}}}, {"quantity": "C 1s binding energy from the clean face's vacuum level, in eV", "methods_and_checks": ["Plane-wave PAW DFT in VASP 6.6.1, as the difference of total energies with and without a core hole, corrected on a surface for the hole's periodic images. Each functional takes the same structure, which r²SCAN+rVV10 in our DFT code relaxed, mostly from a learned potential's proposal. Each element's binding energies are tied to one measured line, so the functionals' agreement on their size shows little, and it's their changes between members that test them. The runs have a frozen core, and on our test molecules r²SCAN's 2p shifts of Al, Si, P and S were on average 6 to 7% larger than all-electron PySCF's, by up to 0.6 eV, and some metals' were off by as large a share or more. A small shift whose initial- and final-state parts nearly cancel can be off by a larger one. A member with unlike atoms of an element gives the sort that its note names. Unless the quantity names an element, that atom can be of another element from one member to the next, as the one that binds comes first. Outside metals each face has its own zero, its vacuum level, so a change of binding energy between faces includes that of their potentials, and spectra wouldn't show it as it stands. Members can differ in their site and coverage, and their own records have the known errors."], "members": [{"member": "AlMe3", "note": "1s of C in CH3, bonded to 3 H, and to Zn of the surface; its own record has a doubt; its sort is unchecked against measurements", "r²SCAN": 286.4, "HSE06": 286.33, "PBEsol": 286.56}, {"member": "GaMe3", "note": "1s of C in CH3, bonded to 3 H, and to Zn of the surface; its own record has a doubt; its sort is unchecked against measurements", "r²SCAN": 286.53, "HSE06": 286.49, "PBEsol": 286.67}, {"member": "InMe3", "note": "1s of C in CH3, bonded to 3 H, and to Zn of the surface; its own record has a doubt; its sort is unchecked against measurements", "r²SCAN": 286.13, "HSE06": 286.06, "PBEsol": 286.3}], "agreement": {"margin": 0.1, "all methods": {"on_each_member's_sign": {"agree": 3, "disagree": 0}, "on_each_pair's_order": {"agree": 3, "disagree": 0}}, "HSE06 against r²SCAN": {"on_each_member's_sign": {"agree": 3, "disagree": 0}, "on_each_pair's_order": {"agree": 3, "disagree": 0}, "mean_difference": -0.06, "mean_absolute_difference_as_percent_of_the_mean_size": 0.0, "mean_absolute_difference_in_changes_between_members_as_percent_of_their_mean_size": 7.5}, "PBEsol against r²SCAN": {"on_each_member's_sign": {"agree": 3, "disagree": 0}, "on_each_pair's_order": {"agree": 3, "disagree": 0}, "mean_difference": 0.157, "mean_absolute_difference_as_percent_of_the_mean_size": 0.1, "mean_absolute_difference_in_changes_between_members_as_percent_of_their_mean_size": 7.5}}}, {"quantity": "shift from the substrate's own line, of a surface atom that the species has changed, in eV", "methods_and_checks": ["Plane-wave PAW DFT in VASP 6.6.1, as the difference of total energies with and without a core hole, corrected on a surface for the hole's periodic images. Each functional takes the same structure, which r²SCAN+rVV10 in our DFT code relaxed, mostly from a learned potential's proposal. Each element's binding energies are tied to one measured line, so the functionals' agreement on their size shows little, and it's their changes between members that test them. The runs have a frozen core, and on our test molecules r²SCAN's 2p shifts of Al, Si, P and S were on average 6 to 7% larger than all-electron PySCF's, by up to 0.6 eV, and some metals' were off by as large a share or more. A small shift whose initial- and final-state parts nearly cancel can be off by a larger one. A member with unlike atoms of an element gives the sort that its note names. Unless the quantity names an element, that atom can be of another element from one member to the next, as the one that binds comes first. Outside metals each face has its own zero, its vacuum level, so a change of binding energy between faces includes that of their potentials, and spectra wouldn't show it as it stands. Members can differ in their site and coverage, and their own records have the known errors."], "members": [{"member": "AlMe3", "note": "2p3/2 of surface Zn bonded to 3 O, and to C of the species; its own record has a doubt; its sort is unchecked against measurements. Its polar slab has a field that, by a PBEsol test of one ending, lowers the top's lines against the substrate's own by roughly 0.2 eV, which can be most of a shift.", "r²SCAN": -0.31, "HSE06": -0.34, "PBEsol": -0.29}, {"member": "GaMe3", "note": "2p3/2 of surface Zn bonded to 3 O, and to C of the species; its own record has a doubt; its sort is unchecked against measurements. Its polar slab has a field that, by a PBEsol test of one ending, lowers the top's lines against the substrate's own by roughly 0.2 eV, which can be most of a shift.", "r²SCAN": -0.29, "HSE06": -0.32, "PBEsol": -0.27}, {"member": "InMe3", "note": "2p3/2 of surface Zn bonded to 3 O, and to C of the species; its own record has a doubt; its sort is unchecked against measurements. Its polar slab has a field that, by a PBEsol test of one ending, lowers the top's lines against the substrate's own by roughly 0.2 eV, which can be most of a shift.", "r²SCAN": -0.07, "HSE06": -0.11, "PBEsol": -0.07}], "agreement": {"margin": 0.1, "all methods": {"on_each_member's_sign": {"agree": 2, "disagree": 0, "too_close_to_tell": 1}, "on_each_pair's_order": {"agree": 2, "disagree": 0, "too_close_to_tell": 1}}, "HSE06 against r²SCAN": {"on_each_member's_sign": {"agree": 2, "disagree": 0, "too_close_to_tell": 1}, "on_each_pair's_order": {"agree": 2, "disagree": 0, "too_close_to_tell": 1}, "mean_difference": -0.0333, "mean_absolute_difference_as_percent_of_the_mean_size": 14.9, "mean_absolute_difference_in_changes_between_members_as_percent_of_their_mean_size": 4.2}, "PBEsol against r²SCAN": {"on_each_member's_sign": {"agree": 2, "disagree": 0, "too_close_to_tell": 1}, "on_each_pair's_order": {"agree": 2, "disagree": 0, "too_close_to_tell": 1}, "mean_difference": 0.0133, "mean_absolute_difference_as_percent_of_the_mean_size": 6.0, "mean_absolute_difference_in_changes_between_members_as_percent_of_their_mean_size": 8.3}}}]}